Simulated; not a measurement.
{"formula": "KBe2(BO3)F2", "space_group": "R32", "property": "refractive index and optical absorption", "method": {"name": "r²SCAN by independent particles, moved to HSE06's gap, without excitons, local fields, phonons or spin–orbit coupling", "program": "dft", "known_error": "In our tests on 54 crystals with direct gaps over 1.2 eV, it missed the refractive index measured below the gap by 3% on average, while Abbe numbers were about a quarter too high, and absorption near the edge was often only half the measured."}, "notes": ["The onsets share the error of HSE06's gap. In our tests on 19 crystals other than halides to which it gave over 6 eV, HSE06 missed the measured gap, mostly an edge of absorption, by 0.65 eV on average, and was usually too narrow.", "The remaining notes are on the crystal's structure and ground state.", "The gap in r²SCAN is typically 20 to 30% too narrow, by our tests."], "structure": {"cell": {"a": 4.425, "c": 18.535}, "sites": [["K", "3a", 0, 0, 0], ["Be", "6c", 0, 0, 0.1976], ["B", "3b", 0, 0, 0.5], ["O", "9e", 0.6906, 0, 0.5], ["F", "6c", 0, 0, 0.2797]], "relaxed_in": "r²SCAN", "starting_structure": "a measured one from the Crystallography Open Database"}, "values": {"refractive_index_at_long_wavelengths": 1.46, "electronic_permittivity": 2.13, "refractive_index_at_589_nm": 1.47, "refractive_index_at_589_nm_by_polarisation": {"across c": 1.48, "along c": 1.44}, "birefringence_at_long_wavelengths": 0.045, "birefringence_at_589_nm": 0.046, "abbe_number": 100, "onset_of_direct_absorption_at_1_per_μm_eV": 8.76, "onset_above_band_gap_eV": 0.63, "onset_of_direct_absorption_at_10_per_μm_eV": 9.95, "direct_absorption_at_589_nm_per_μm": 0, "efficiency_of_an_ideal_solar_cell_0.5_μm_thick_by_direct_absorption_percent": 0.0}, "measured": ["The measured optical gap is 8.43 eV, at an unstated temperature, from the absorption edge, taken here to be of the form with space group R32 (quoted by Halasyamani and Rondinelli, Nature Communications, 2018).", "The measured refractive index is 1.404, for light of 400 nm polarised along c (quoted by Kang et al., arXiv:2012.07260, 2020).", "The measured refractive index is 1.492, for light of 400 nm polarised in the basal plane (quoted by Kang et al., arXiv:2012.07260, 2020).", "The measured birefringence is about 0.088 (quoted by Kang and Lin, Light: Science & Applications, 2022).", "A measured optical gap includes the effect of vibrations, which usually narrow it, by as much as 1 eV in the widest gaps. The exciton's binding lowers it too, and only some calculations include that. It can lie above a calculated one where the gap is indirect or forbidden, or where it is read from a Tauc plot, which depends on the kind of transition that is assumed.", "An index that is measured with visible or near-infrared light lies above its long-wavelength limit, and the more so the nearer the light is to the gap.", "Measured: refractive index 1.41 (at 400 nm, along c).", "Measured: refractive index 1.477 (single crystal, at 656.3 nm, in the basal plane).", "Measured: refractive index 1.487 (at 400 nm, in the basal plane).", "Measured: refractive index 1.406 (single crystal, at 589.3 nm, along c, oil immersion).", "Measured: size of the birefringence 0.08 (single crystal, at 200 nm)."], "ground_state": {"method": "r²SCAN", "program": "dft", "energy_above_hull_meV_per_atom": 0, "magnetic_order": "none"}, "notes_on_the_results": {"notes": ["Every transition is moved up by 1.18 eV, which makes the least direct gap 8.14 eV, as in HSE06. That is also its band gap, to within 0.02 eV.", "The transition across r²SCAN's least direct gap, at Γ, is weak: its Kane energy 2|p|²/m is 0.21 eV, as a mean over polarisations (0.32 across c and 0.00 along c). That is summed over the 2 transitions within about 0.03 eV of the lowest. The first transition at that point whose mean Kane energy is 1 eV or more lies 0.61 eV higher.", "Direct absorption that is under 1 per μm, but can still matter in a thick piece, begins at the least direct gap of 8.14 eV.", "Some polarisation reaches 1 per μm at 8.75 eV, and at 9.49 eV all of them do, a spread of 0.74 eV. By axis, it is first reached at 8.75 eV across c and 9.49 eV along c.", "Up to 15 eV, the mean ε₂, smoothed, has 5 peaks, of which the lowest in energy and the most prominent are 3.1 at 10.1 eV, 1.6 at 11.4 eV, 1.8 at 13.1 eV and 1.7 at 14.1 eV."]}, "run_times": {"this_property": ["HSE06 single point with band energies (9 atoms, 49 k-points, bands at 4 k-points): 10 s on 16 vCPUs (AMD EPYC).", "r²SCAN single point with independent-particle optics, 2 runs (9 atoms, 196 k-points): 10 s (1 k-point for the optics, 19 empty bands) and 99 s (28 empty bands) on 4 vCPUs (AMD EPYC).", "Together these used 9.9 vCPU-minutes."]}}